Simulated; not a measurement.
{"formula": "Ti6IrGa", "space_group": "Pm-3", "property": "optical response and colour of a metal", "method": {"name": "r²SCAN", "program": "dft", "known_error": "In our tests on 21 metals, its reflectance near 633 nm missed the measured one by 4 percentage points in the median, but by 19 to 28 in copper, TiN and AuAl₂, and in an earlier test by 38 in VN."}, "notes": ["The spectrum is that of independent particles, without local fields or spin–orbit coupling. The free electrons' damping isn't calculated, but taken as 0.1 eV. The transitions between bands are smeared by 0.1 eV, and their lifetimes, which would smooth peaks and dips, are left out.", "A reflectance is a flat surface's at normal incidence, and the colour is that of its mirror reflection in daylight. They and ε are means over polarisations. The film is free-standing and has that mean ε, and the sunlight is AM1.5G. The sphere is far smaller than the wavelength, and a value for a range is a mean over photon energy. The dip is the lowest clear local minimum from 390 to 750 nm, and its place is only rough.", "These are the figures of the magnetic order that is given, and can change much with that order. The plasma energy and colour can be far off if the moments are false.", "The lowest plasmon is taken as the first energy at which ε₁ rises through zero with an ε₂ under 2, or under 5 if that zero is sharp. The strongest peak of energy loss can lie far higher. Over 8 eV ε₁ often grazes zero, so the plasmon can be many eV wide, and another zero could have counted. Its energy hasn't been tested against measurement.", "The remaining notes are on the crystal's structure and ground state.", "r²SCAN can give a metal moments that are too large, or that the real one lacks, and can choose the wrong order."], "caution": "The crystal's structure or ground state is in some doubt; see the notes after the results.", "values": {"unscreened_plasma_energy_of_free_electrons_eV": 2.63, "lowest_plasmon_eV": 16.33, "interband_onset_eV": null, "reflectance_percent": {"450 nm": 52, "550 nm": 59, "633 nm": 61, "650 nm": 61}, "permittivity_at_633_nm": {"ε1": -4.6, "ε2": 25}, "dip_in_reflectance": {"wavelength_nm": 400, "reflectance_percent": 46}, "interband_ε2": {"0.5 eV": 75, "0.75 eV": 56, "1 eV": 50, "1.25 eV": 46, "1.5 eV": 36, "2 eV": 24, "3 eV": 13, "5 eV": 11}, "plasmonic_quality_−ε1/ε2_at_633_nm": 0.18, "colour_CIELAB": {"L*": 81, "a*": -2, "b*": 7, "C*": 7}, "sunlight_absorbed_by_an_opaque_piece_percent": 38, "daylight_through_a_10_nm_film_percent": 20, "absorption_of_a_small_sphere_in_water_um2_per_um3": {"400 to 700 nm": 15, "700 to 1350 nm": 3.7}, "mean_interband_ε2_from_800_to_2500_nm": 51}, "structure": {"cell": {"a": 5.035}, "sites": [["Ti", "6f", 0.2493, 0, 0.5], ["Ir", "1a", 0, 0, 0], ["Ga", "1b", 0.5, 0.5, 0.5]], "relaxed_in": "r²SCAN", "starting_structure": "a calculated one from the Open Quantum Materials Database"}, "ground_state": {"method": "r²SCAN", "program": "dft", "energy_above_hull_meV_per_atom": 9, "magnetic_order": "ferromagnetic", "kind_of_order_is_decided_in_this_method": false}, "notes_on_the_results": {"notes": ["The mean ε₁ first rises through zero at 0.58 eV, but with an ε₂ of 68 that is too damped to count as a plasmon. The lowest zero that is sharp, or has little loss, is the plasmon at 16.33 eV.", "The mean ε₂ of the transitions between bands is already over 1 at 0.3 eV, the lowest energy that is looked at, so no onset is given. A clear window, in which it stays under 1 just above the plasmon, is looked for only where the plasmon lies under 5 eV.", "The absorption of a small sphere of it in water has no strong, clear peak between 0.5 and 5 eV, but rises to 46 μm² per μm³ by 5 eV. The sphere's plasmon needs ε₁ near −3.5 and a small ε₂.", "The remaining notes are on the crystal's structure and ground state.", "The magnetic order is undecided, since the lowest states are too close to rank with confidence."]}, "run_times": {"this_property": ["r²SCAN single point with independent-particle optics (8 atoms, 864 k-points, 129 bands, k·p interpolation between the k-points, spin-polarised): 2.0 min on 4 vCPUs (AMD EPYC)."]}}